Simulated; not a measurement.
{"formula": "Li2B4O7", "space_group": "I4_1cd", "property": "relaxed structure and ground state", "method": {"name": "AM05", "program": "VASP 6.6.1", "in_general": "The crystal is relaxed with density functional theory in VASP, a plane-wave PAW code, using AM05, a GGA functional, with spin. DFT starts from a learned potential's guess (PET-MAD or PET-OMat) where that lies near the starting structure, and from the starting structure too where the guess goes far. A few collinear magnetic orders are tried wherever a moment survives, and the relaxation keeps the starting symmetry unless such an order lowers it. All this is at 0 K, for perfectly ordered crystals, without zero-point energy, spin–orbit coupling, a Hubbard U or long-range dispersion forces. VASP gives the energies, forces and stresses, and our own optimiser moves the atoms and the cell, with the stress corrected for the finite cutoff."}, "structure": {"cell": {"a": 9.521, "c": 10.796}, "sites": [["Li", "16b", 0.1664, 0.1814, 0], ["B", "16b", 0.047, 0.1135, 0.7491], ["B", "16b", 0.0789, 0.3312, 0.616], ["O", "8a", 0, 0, 0.1726], ["O", "16b", 0.0634, 0.3466, 0.0954], ["O", "16b", 0.075, 0.1746, 0.3187], ["O", "16b", 0.1275, 0.2214, 0.6843]], "relaxed_in": "AM05", "starting_structure": "a measured one from the Crystallography Open Database", "before_relaxation": {"space_group": "I4_1cd", "cell": {"a": 9.479, "c": 10.29}, "sites": [["Li", "16b", 0.1497, 0.1651, 0], ["B", "16b", 0.0537, 0.1125, 0.7316], ["B", "16b", 0.0861, 0.3319, 0.5999], ["O", "8a", 0, 0, 0.1492], ["O", "16b", 0.0568, 0.3438, 0.0803], ["O", "16b", 0.0671, 0.1776, 0.3054], ["O", "16b", 0.1372, 0.2183, 0.6645]]}}, "values": {"volume_Å3_per_atom": 9.41, "density_g_per_cm3": 2.3, "band_gap_eV": 5.8, "least_direct_gap_eV": 5.85, "magnetic_order": "none"}, "measured": ["Measured at an unlisted temperature: a = 9.479 Å and c = 10.290 Å (Muradyan et al., Kristallografiya 34, 1400, 1989; COD 1511473). The relaxed volume is 5.8% larger. In the measured cell, the relaxed fractional coordinates put every atom within 0.27 Å of its measured place."], "notes_on_the_results": {"notes": ["Relaxed Li₂B₄O₇: space group I4_1cd, 52 atoms in the primitive cell, 9.41 Å³ per atom, 2.30 g/cm³", "Neighbours: Li has 4 O (1 at 1.97, 2 at 2.02 and 1 at 2.12 Å) [LiO₄, with angles of 68 to 142°]. B1 has 4 O at 1.43 to 1.53 Å. B2 has 3 O (1 at 1.36 and 2 at 1.38 Å). O1 has 2 B at 1.43 Å (110° apart). O2 has 2 B at 1.38 and 1.53 Å (119° apart) and 2 Li at 2.02 and 2.12 Å. O3 and O4 have 2 B at 1.36 to 1.50 Å (116 to 128° apart) and 1 Li at 1.97 to 2.02 Å. The shortest Li–Li distance is 3.07 Å.", "Elemental O couldn't be calculated in AM05, so there is no formation energy.", "Magnetism: no moments survive from a start with parallel spins.", "Band gap (AM05): 5.80 eV, indirect, from the zone-boundary point k = (0, 0, 1) to Γ. The least direct gap is 5.85 eV, at Γ. Here k is in the reciprocal axes of the conventional cell."]}, "run_times": {"this_calculation": ["The learned potential PET-MAD, first guess at the structure, which DFT may not use (52 atoms): 11 s on 4 vCPUs (Intel Xeon).", "VASP, AM05 single point, 2 runs (52 atoms): 77 s (16 k-points, spin-polarised, light settings) and 1.9 min (75 k-points) on 32 vCPUs.", "The learned potential PET-OMat, finite-difference Hessian to precondition DFT's relaxation (52 atoms): 18 s on 4 vCPUs (AMD EPYC).", "VASP, AM05 relaxation (52 atoms, 16 k-points, 5 steps): 3.5 min on 32 vCPUs (AMD EPYC).", "VASP, AM05 single point with band energies (52 atoms, 3×3×3 k-mesh, bands at 49 k-points): 2.8 min on 32 vCPUs (AMD EPYC).", "Together these used 5.1 vCPU-hours."]}}